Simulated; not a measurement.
{"formula": "LiYCu2As2", "space_group": "P-3m1", "property": "electric field gradients and quadrupole couplings", "method": {"name": "r²SCAN", "program": "dft", "known_error": "In our tests on 74 crystals, 83 quadrupole couplings of various elements lay typically 10% from the measured ones, and within 25% four times in five, though small ones can be far off."}, "notes": ["The gradients are for atoms at rest. Vzz is the tensor's principal value of largest size. A coupling is the size of eQVzz/h, for the isotope's tabulated quadrupole moment Q (Stone, IAEA, INDC(NDS)-0833, 2021)."], "caution": "Some of these results are doubtful; see the notes after them.", "values": {"sites": {"Li": {"Vzz_1e21_V_per_m2": 0.03}, "Y": {"Vzz_1e21_V_per_m2": 0.21, "asymmetry": 0.0}, "Cu": {"Vzz_1e21_V_per_m2": 2.54, "asymmetry": 0.0, "Vzz_axis": "along c", "isotope": "63Cu", "quadrupole_coupling_size_MHz": 13.5, "highest_NQR_line_MHz": 6.75}, "As": {"Vzz_1e21_V_per_m2": -0.47, "asymmetry": 0.0, "isotope": "75As", "quadrupole_coupling_size_MHz": 3.51, "highest_NQR_line_MHz": 1.76}}}, "structure": {"cell": {"a": 4.105, "c": 6.739}, "sites": [["Li", "1a", 0, 0, 0], ["Y", "1b", 0, 0, 0.5], ["Cu", "2d", "1/3", "2/3", 0.1657], ["As", "2d", "1/3", "2/3", 0.7597]], "relaxed_in": "r²SCAN", "starting_structure": "a calculated one, made by putting other elements into a structure from the Materials Project or the Crystallography Open Database and relaxing it with the learned potential PET-OMat"}, "ground_state": {"method": "r²SCAN", "program": "dft", "energy_above_hull_meV_per_atom": 4, "magnetic_order": "none"}, "notes_on_the_results": {"notes": ["By Löwdin's projections, Cu's d orbitals hold 9.78 electrons, and dxy + dx²−y² − (dxz + dyz)/2 − dz² is −0.03, with z along the axis of Vzz. These counts move charge from anions to cations, so they compare only between sites with like neighbours, and to about 0.03 electron. A positive imbalance makes Vzz more positive, but uneven p orbitals, which aren't counted, often outweigh it.", "At Li, Y and As, a coarser mesh of k-points may change the gradient by up to a quarter, or by 0.04 × 10²¹ V/m² where it is small.", "At Li the asymmetry comes out as 0.00, and 7Li's coupling and highest NQR line as 0.033 and 0.016 MHz. Only Vzz is given as a value, and it shows only that the gradient is near zero, since in a metal so small a one may be mostly the k-mesh's noise."]}, "run_times": {"this_property": ["r²SCAN single point with electric field gradients (6 atoms, 4,356 k-points): 15 s on 16 vCPUs (Intel Xeon).", "r²SCAN single point with electric field gradients (6 atoms, 2,304 k-points): 39 s on 4 vCPUs (Intel Xeon).", "r²SCAN single point (6 atoms, 1,125 k-points): 27 s on 4 vCPUs (Intel Xeon).", "Together these used 8.4 vCPU-minutes."]}}